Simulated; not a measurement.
{"series": "Loss of OMe from P(OMe)Z2 as a radical, in the gas", "what_changes": "the ligand Z, which stays", "about": "These values are gathered from the members' own records, and the series may have further members that aren't given here. A pair of members is compared in the methods that have both. The methods disagree on it if two put it in opposite orders, each by more than any stated margin, and it's otherwise too close to tell if one is within that margin. Signs are counted likewise. A percentage is null where the mean size is within the margin. Agreement between methods doesn't show that they're right.", "quantities": [{"quantity": "the reaction's enthalpy at 298 K, in kJ/mol", "methods_and_checks": ["Single points, in Gaussian bases, on PBE0-D3(BJ) structures, with shared vibrational and spin–orbit terms. CCSD(T) is in a triple-zeta basis, with MP2's correction to quadruple zeta. A member may never have been made. The check that follows covers only the members that are marked as within it. On 36 measured main-group bond enthalpies (nearly all to H, halogens or alkyls, and none of them to Ga or In), ωB97M-V is off by a mean of 10 kJ/mol (3.1%), and passes the marks that were set beforehand."], "members": [{"member": "PH2(OMe) (Z = H)", "ωB97M-V": 331.6, "PBE0-D3(BJ)": 311.2, "r²SCAN-D4": 300.4, "ωB97M(2)": 335.8, "CCSD(T)": 331.5}, {"member": "PMe2(OMe) (Z = Me)", "ωB97M-V": 352.3, "PBE0-D3(BJ)": 328.8, "r²SCAN-D4": 320.7, "ωB97M(2)": 357.5, "CCSD(T)": 354.3}, {"member": "PCl2(OMe) (Z = Cl)", "ωB97M-V": 364.6, "PBE0-D3(BJ)": 341.4, "r²SCAN-D4": 335.9, "ωB97M(2)": 370.0, "CCSD(T)": 366.9}, {"member": "P(OMe)3 (Z = OMe, methoxo)", "ωB97M-V": 385.1, "PBE0-D3(BJ)": 361.6, "r²SCAN-D4": 356.3, "ωB97M(2)": 390.1, "CCSD(T)": 390.9}], "agreement": {"margin": 4.0, "all methods": {"on_each_member's_sign": {"agree": 4, "disagree": 0}, "on_each_pair's_order": {"agree": 6, "disagree": 0}}, "PBE0-D3(BJ) against ωB97M-V": {"on_each_member's_sign": {"agree": 4, "disagree": 0}, "on_each_pair's_order": {"agree": 6, "disagree": 0}, "mean_difference": -22.7, "mean_absolute_difference_as_percent_of_the_mean_size": 6.3, "mean_absolute_difference_in_changes_between_members_as_percent_of_their_mean_size": 5.6}, "r²SCAN-D4 against ωB97M-V": {"on_each_member's_sign": {"agree": 4, "disagree": 0}, "on_each_pair's_order": {"agree": 6, "disagree": 0}, "mean_difference": -30.1, "mean_absolute_difference_as_percent_of_the_mean_size": 8.4, "mean_absolute_difference_in_changes_between_members_as_percent_of_their_mean_size": 6.4}, "ωB97M(2) against ωB97M-V": {"on_each_member's_sign": {"agree": 4, "disagree": 0}, "on_each_pair's_order": {"agree": 6, "disagree": 0}, "mean_difference": 4.95, "mean_absolute_difference_as_percent_of_the_mean_size": 1.4, "mean_absolute_difference_in_changes_between_members_as_percent_of_their_mean_size": 2.2}, "CCSD(T) against ωB97M-V": {"on_each_member's_sign": {"agree": 4, "disagree": 0}, "on_each_pair's_order": {"agree": 6, "disagree": 0}, "mean_difference": 2.5, "mean_absolute_difference_as_percent_of_the_mean_size": 0.7, "mean_absolute_difference_in_changes_between_members_as_percent_of_their_mean_size": 10.4}}}, {"quantity": "the length of the bond that breaks, in Å", "methods_and_checks": ["Relaxed in PBE0-D3(BJ), in the DFT code. On 33 measured gas-phase bond lengths, PBE0-D3(BJ) is off by a mean of 0.009 Å (0.5%), and passes the marks that were set beforehand."], "members": [{"member": "PH2(OMe) (Z = H)", "PBE0-D3(BJ)": 1.635}, {"member": "PMe2(OMe) (Z = Me)", "PBE0-D3(BJ)": 1.656}, {"member": "PCl2(OMe) (Z = Cl)", "PBE0-D3(BJ)": 1.591}, {"member": "P(OMe)3 (Z = OMe, methoxo)", "PBE0-D3(BJ)": 1.643}]}]}